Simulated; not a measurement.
{"film": "amorphous InGaZnO₄ of low density (5.53 g/cm³)", "defect": "one H in an oxygen vacancy", "method": "Plane-wave PAW DFT in VASP 6.6.1, with the potentials In_d, Ga_d_GW, Zn, O and H, at 450 eV, in a periodic amorphous cell of about 72 metal atoms, made self-consistent at the one k-point (¼, ¼, ¼). Each run begins with a rough one in PBEsol, which in a charged cell gives a BRMIX warning, as it starts from neutral atoms. Every run is a single point at a structure that r²SCAN relaxed in our DFT code, in a cell that a learned potential had quenched. A defect's structure is a minimum from a search about one site. It needn't be the lowest there, nor its charge the stable one. The cell has one defect for about 100 O, and a uniform background cancels any charge. Its O are matched to the perfect film's by the least movement, which also names any vacant site, and a distance from the defect is from the nearest of that site and its H. r²SCAN and LAK are meta-GGAs, and HSE06 is a screened hybrid. A quadrupole coupling, as NMR sees it, is C_Q = eQV_zz/h, where V_zz is the largest principal value in size of the electric field gradient at the nucleus, with the atoms at rest and no spin. η is that tensor's asymmetry, from 0 to 1, and near 1 the sign of C_Q means little. Q is 2.85783 for ²H, −25.58 for ¹⁷O, 772 for ¹¹⁵In, 107 for ⁷¹Ga and 122 for ⁶⁷Zn, in mb (Pyykkö, Mol. Phys. 116, 1328, 2018), the last good to 8%. The cores are frozen, so their polarisation is left out. The atoms described are any H, any hydroxyl's O, the nearest metal to any H on metal and, where electrons are trapped, the nearby metal or pair of metals whose spheres gain most s electrons in r²SCAN. Beside an H, those must also match the metals that hold the electrons in our DFT code. If that leaves no O or no metal, the most changed one is added, which is that within 4 Å whose 1s level the defect moves most, up or down. In, Ga and Zn count as bonded to O within 2.65, 2.35 and 2.5 Å, and to H within 2.45, 2.2 and 2.25, and H to O within 1.3.", "film's_making": "The film is modelled by 8 cubic, periodic and stoichiometric cells of 168 atoms, with no surface and no hydrogen of their own. A learned potential cooled each from a melt, at 10 K/ps from 1,900 to 700 K, in a swollen box that it then released, which left it less dense, with wider voids. r²SCAN relaxed the cells to zero pressure, though a cube keeps a shear stress of about 1 GPa, and aged them: it put a vacancy (neutral, and +2) or a proton at each O, or a hydride beside each metal atom, relaxed, undid that and relaxed again, and kept any form that was over 0.04 eV lower with no O–O or metal–metal bond. A wider search can still find lower ones. A sputtered or ALD film isn't made so, and its structure may differ.", "known_errors": "Against PySCF's r²SCAN with all electrons in 11 small molecules, the gradients at In, Ga and Zn were on average 10 to 12% too small with the usual potentials, and 2 to 4% with semicore ones, which free the next s and p shells. With either they were about 4% too small at O, and 3% too large at H. In four cells of amorphous InGaZnO₄, semicore potentials raised In's by 10%, Ga's by 9% and Zn's by 4%. No value here is corrected for that. In five defects' cells with the usual potentials, a cutoff of 600 eV or four k-points moved an element's in r²SCAN by under 1% on average. No larger cell was tried, and no second code has repeated a film.", "lab_check": "Against seven measured couplings of Zn, Ga and O in crystalline oxides and hydroxides, r²SCAN's median miss was 20%, which misses our bar of 15%, LAK's 20% and HSE06's 18%. r²SCAN's were 20 to 26% too small at three Ga, 43% at the one Zn, and up to 17% too large at three O. With semicore potentials, which we tried afterwards, its median miss was 18%. We found none at In or H, or in a film.", "series": "Quadrupole couplings: single H atoms in oxygen vacancies in amorphous InGaZnO₄ of low density (5.53 g/cm³)", "cell": {"name": "cell 2, site 81, from a later search", "atoms_with_no_defect": "In24 Ga24 Zn24 O96", "side_Å": 12.94, "film's_density_g/cm³": 5.53}, "charge": "−1", "hydrogen_is": "H on metal", "metals_about_the_vacant_site_in_the_perfect_film": "In2Ga", "atoms_within_4_Å_of_the_defect_or_described_below,_by_their_numbers_in_this_cell,_xyz_in_Å": "the vacant site: 0.23 1.06 -1.94; H 167: 0.00 0.00 0.00; In 6: -0.01 1.73 -3.20; Zn 62: -1.02 1.10 0.84; In 15: -1.11 -0.29 -1.58; O 94: -0.80 -2.24 -0.57; O 129: 2.18 1.14 0.06; Zn 50: 1.63 0.21 1.97; O 138: -0.11 0.81 2.51; O 123: -2.45 0.90 -0.42; O 136: -1.30 3.37 -2.74; Ga 35: 1.45 2.85 0.03; O 93: -0.45 -1.57 -3.27; O 86: 1.53 3.00 -3.88; O 77: -0.36 3.01 0.47; O 91: 2.10 -1.36 -2.52; Ga 39: 1.12 -1.05 -4.09; In 18: 0.23 -2.90 1.35; O 107: 1.74 -1.69 2.11; In 3: 3.22 -0.16 -1.23; O 151: -2.02 1.31 -4.40; Zn 67: 0.81 -2.70 -1.81; O 122: 0.97 0.41 -5.16; O 163: 1.78 4.08 -1.28; In 14: -1.65 4.27 -0.87; O 108: -1.55 -2.71 2.39; Ga 41: -2.95 2.87 -3.39", "about_this_form": ["In r²SCAN this form's highest filled level lies over the conduction edge or within 0.3 eV of it, so in a larger cell the band may take its electrons.", "Its H is bonded as at charge +1, and metals nearby trap the two further electrons. Except in Ga-rich films with no In, such forms nearly always lie over their site's form at +1 in HSE06, even with the Fermi level at the conduction edge."], "nuclei": [{"nucleus": "²H of atom 167", "is": "an H on metal", "neighbours_(and_how_many_O_each_metal_has)": "Zn at 1.72 Å (3 O), In at 1.96 Å (4 O); nearest O at 2.44 and 2.46 Å", "C_Q_MHz": {"r²SCAN": -0.035, "LAK": -0.037, "HSE06": -0.037}, "η": {"r²SCAN": 0.7, "LAK": 0.69, "HSE06": 0.7}}, {"nucleus": "¹⁷O of atom 123", "is": "the most changed O within 4 Å", "neighbours_(and_how_many_O_each_metal_has)": "Zn at 1.92 Å (3 O), In at 2.07 Å (6 O), In at 2.14 Å (4 O)", "from_the_defect_Å": 2.65, "in_the_perfect_film": "Zn at 1.87 Å (4 O), In at 2.06 Å (5 O), In at 2.13 Å (6 O)", "moved_from_there_Å": 0.1, "in_the_perfect_film_in_r²SCAN": {"C_Q_MHz": 5.45, "η": 0.25}, "C_Q_MHz": {"r²SCAN": 4.34, "LAK": 3.98, "HSE06": 4.61}, "η": {"r²SCAN": 0.37, "LAK": 0.34, "HSE06": 0.43}}, {"nucleus": "⁶⁷Zn of atom 62", "is": "the nearest metal to an H on metal", "neighbours": "O at 1.92, 1.92 and 2.06 Å; H at 1.72 Å; nearest metal In at 2.80 Å", "from_the_defect_Å": 1.72, "in_the_perfect_film": "O at 1.87, 1.91, 2.05 and 2.31 Å; nearest metal Ga at 2.75 Å", "moved_from_there_Å": 0.55, "in_the_perfect_film_in_r²SCAN": {"C_Q_MHz": 42.3, "η": 0.79}, "C_Q_MHz": {"r²SCAN": -27.9, "LAK": -27.8, "HSE06": -29.3}, "η": {"r²SCAN": 0.59, "LAK": 0.62, "HSE06": 0.57}}, {"nucleus": "¹¹⁵In of atom 6", "is": "a metal with a share of the trapped electrons", "neighbours": "O at 2.11, 2.13, 2.38 and 2.56 Å; nearest metal In at 2.81 Å", "from_the_defect_Å": 1.45, "in_the_perfect_film": "O at 2.06, 2.11, 2.11, 2.17, 2.26 and 2.60 Å; nearest metal Ga at 3.02 Å", "moved_from_there_Å": 0.65, "s_electrons_gained_in_r²SCAN": 0.22, "in_the_perfect_film_in_r²SCAN": {"C_Q_MHz": -167, "η": 0.57}, "C_Q_MHz": {"r²SCAN": 356, "LAK": -368, "HSE06": -377}, "η": {"r²SCAN": 0.99, "LAK": 0.94, "HSE06": 0.98}}, {"nucleus": "¹¹⁵In of atom 15", "is": "a metal with a share of the trapped electrons", "neighbours": "O at 2.14, 2.21, 2.22 and 2.36 Å; H at 1.96 Å; nearest metal Zn at 2.80 Å", "from_the_defect_Å": 1.93, "in_the_perfect_film": "O at 2.06, 2.10, 2.11, 2.17 and 2.23 Å; nearest metal Zn at 3.05 Å", "moved_from_there_Å": 0.21, "s_electrons_gained_in_r²SCAN": 0.06, "in_the_perfect_film_in_r²SCAN": {"C_Q_MHz": 297, "η": 0.67}, "C_Q_MHz": {"r²SCAN": 141, "LAK": 146, "HSE06": 151}, "η": {"r²SCAN": 0.52, "LAK": 0.41, "HSE06": 0.54}}], "other_atoms_within_4_Å": {"columns": "the atom (and its neighbours), its distance from the defect in Å, C_Q in MHz in the perfect film in r²SCAN, the same here in r²SCAN, LAK and HSE06, and η here in r²SCAN", "rows": ["O 94 (In2GaZn) 2.45 2.77 2.99 2.83 3.14 0.50", "O 129 (InGaZn2) 2.47 3.80 -4.38 4.21 -4.57 0.99", "Zn 50 (4 O) 2.56 24.0 26.3 26.8 26.7 0.15", "O 138 (GaZn2) 2.64 5.34 5.10 4.73 5.29 0.53", "O 136 (In2Ga) 2.88 4.36 3.89 3.56 4.14 0.59", "Ga 35 (4 O) 2.93 -16.6 14.6 14.6 15.4 0.35", "O 93 (InGaZn2) 3.02 3.90 -3.45 -3.31 -3.65 0.89", "O 86 (In2Ga) 3.04 5.40 5.79 5.27 6.05 0.18", "O 77 (InGaZn2) 3.07 -1.94 -2.81 -2.68 -2.92 0.62", "O 91 (InGaZn, was InGaZn2) 3.11 3.30 3.86 3.64 4.00 0.25", "Ga 39 (4 O) 3.14 -18.6 -19.0 -19.0 -19.9 0.76", "In 18 (6 O) 3.21 232 265 262 279 0.74", "O 107 (In2Zn) 3.21 4.65 4.63 4.21 4.92 0.54", "In 3 (5 O) 3.30 -98 -105 104 111 1.00", "O 151 (In2Ga2) 3.35 2.91 -2.96 -2.85 -3.05 0.66", "Zn 67 (5 O) 3.35 -17.8 -14.9 -15.2 -15.6 0.36", "O 122 (In2GaZn, was InGaZn) 3.37 4.76 4.43 4.04 4.63 0.74", "O 163 (Ga2Zn) 3.47 -5.31 -5.01 -4.67 -5.26 0.74", "In 14 (5 O) 3.87 -211 -249 -245 -264 0.51", "O 108 (In2Zn) 3.93 3.90 4.03 3.65 4.30 0.48", "Ga 41 (5 O) 3.94 25.5 -20.9 -21.1 -21.8 0.96"]}, "run_times": ["r²SCAN ground state, with core levels and field gradients, in VASP, 2 runs (168 atoms): 498 to 1,280 s each on 16 vCPUs (AMD EPYC, Intel Xeon).", "LAK ground state, with core levels and field gradients, in VASP (168 atoms): 749 s on 16 vCPUs (AMD EPYC).", "HSE06 ground state, with core levels and field gradients, in VASP (168 atoms): 3,736 s on 16 vCPUs (Intel Xeon)."]}